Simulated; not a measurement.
{"formula": "CaPt2In7", "space_group": "I4/mmm", "property": "plasma frequency and Fermi velocity", "method": {"name": "r²SCAN", "program": "The DFT code and BoltzTraP2 26.3.1", "known_error": "In our tests on 28 metals, its plasma frequencies missed the measured ones by 13% in the median and were mostly too high, most of all in the magnets Fe and FeSn, at 1.7 and 2.6 times the measured."}, "notes": ["BoltzTraP2 interpolated the bands from 1624 irreducible k-points. The sums over the Fermi surface are at 300 K, without spin–orbit coupling. The plasma frequency is Drude's, unscreened. All electrons are taken to have one mean free path λ, which isn't calculated. Correlations that make electrons heavier are left out."], "values": {"plasma_frequency_eV": 5.88, "rms_fermi_velocity_1e5_m_per_s": 8.37, "resistivity_times_mean_free_path_1e-16_ohm_m2": 12.7, "lowest_plasma_frequency_eV": 4.9, "highest_plasma_frequency_eV": 6.31, "resistivity_times_mean_free_path_along_best_axis_1e-16_ohm_m2": 11.2, "resistivity_times_mean_free_path_along_worst_axis_1e-16_ohm_m2": 17.4}, "structure": {"cell": {"a": 4.54, "c": 23.004}, "sites": [["Ca", "2a", 0, 0, 0], ["Pt", "4e", 0, 0, 0.3184], ["In", "2b", 0, 0, 0.5], ["In", "4d", 0, 0.5, 0.25], ["In", "8g", 0, 0.5, 0.11]], "relaxed_in": "r²SCAN", "starting_structure": "a calculated one from the Alexandria database"}, "ground_state": {"method": "r²SCAN", "program": "dft", "energy_above_hull_meV_per_atom": 67, "magnetic_order": "none"}, "notes_on_the_results": {"notes": ["The plasma frequency is 6.31 eV in the ab plane and 4.90 along c, with a root mean square of 5.88. On their own k-mesh, these sums have 0.45 states per eV and atom at the Fermi level.", "The resistivity times λ is 11.2 × 10⁻¹⁶ Ω m² in the ab plane and 17.4 along c, with a harmonic mean of 12.7."]}, "run_times": {"this_property": ["r²SCAN single point with band energies (10 atoms, 243 k-points, bands at 45 k-points): 29 s on 4 vCPUs (Intel Xeon).", "r²SCAN single point with band energies, 8 runs (10 atoms, 243 k-points): from 12 s (bands at 87 k-points) to 86 s (bands at 1,624 k-points) on 16 vCPUs (Intel Xeon), summing to 4.6 min.", "BoltzTraP2, band interpolation and Boltzmann transport, 5 runs (10 atoms, 7 bands): from 8 s (45 irreducible k-points) to 32 s (1,624 irreducible k-points) on 4 vCPUs (AMD EPYC), summing to 85 s.", "Together these used 82 vCPU-minutes."]}}